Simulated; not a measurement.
{"formula": "C6H4Cl8N2P4", "space_group": "P2_1/c", "property": "electric field gradients and quadrupole couplings", "method": {"name": "r²SCAN+rVV10", "program": "dft", "known_error": "In our tests on 74 crystals, 83 quadrupole couplings of various elements lay typically 10% from the measured ones, and within 25% four times in five, though small ones can be far off."}, "notes": ["The gradients are for atoms at rest. Vzz is the tensor's principal value of largest size. A coupling is the size of eQVzz/h, for the isotope's tabulated quadrupole moment Q (Stone, IAEA, INDC(NDS)-0833, 2021). A site's number counts its element's sites in the structure's order.", "Our tests had no ²H, and no ¹⁴N in a molecule. Where water or a CH₃, NH₃ or NH₄ group turns, a measured coupling is an average, and can be far smaller.", "The remaining notes are on the crystal's structure and ground state.", "In a crystal of molecules, the gap in r²SCAN+rVV10 was typically 35 to 45% narrower than by G₀W₀ in our tests."], "values": {"sites": {"C1": {"Vzz_1e21_V_per_m2": -2.93, "asymmetry": 0.43}, "C2": {"Vzz_1e21_V_per_m2": 2.82, "asymmetry": 0.13}, "C3": {"Vzz_1e21_V_per_m2": 2.79, "asymmetry": 0.14}, "H1": {"Vzz_1e21_V_per_m2": 2.88, "asymmetry": 0.06, "isotope": "2H", "quadrupole_coupling_size_MHz": 0.199, "highest_NQR_line_MHz": 0.152}, "H2": {"Vzz_1e21_V_per_m2": 2.87, "asymmetry": 0.06, "isotope": "2H", "quadrupole_coupling_size_MHz": 0.198, "highest_NQR_line_MHz": 0.152}, "P1": {"Vzz_1e21_V_per_m2": -13.8, "asymmetry": 0.12}, "P2": {"Vzz_1e21_V_per_m2": -13.8, "asymmetry": 0.12}, "N": {"Vzz_1e21_V_per_m2": -8.1, "asymmetry": 0.17, "isotope": "14N", "quadrupole_coupling_size_MHz": 4.0, "highest_NQR_line_MHz": 3.17}, "Cl1": {"Vzz_1e21_V_per_m2": 26.5, "asymmetry": 0.05, "Vzz_axis": "towards a neighbouring P", "isotope": "35Cl", "quadrupole_coupling_size_MHz": 52.3, "highest_NQR_line_MHz": 26.2}, "Cl2": {"Vzz_1e21_V_per_m2": 26.0, "asymmetry": 0.06, "Vzz_axis": "towards a neighbouring P", "isotope": "35Cl", "quadrupole_coupling_size_MHz": 51.3, "highest_NQR_line_MHz": 25.7}, "Cl3": {"Vzz_1e21_V_per_m2": 26.0, "asymmetry": 0.03, "Vzz_axis": "towards a neighbouring P", "isotope": "35Cl", "quadrupole_coupling_size_MHz": 51.3, "highest_NQR_line_MHz": 25.6}, "Cl4": {"Vzz_1e21_V_per_m2": 26.3, "asymmetry": 0.04, "Vzz_axis": "towards a neighbouring P", "isotope": "35Cl", "quadrupole_coupling_size_MHz": 51.9, "highest_NQR_line_MHz": 26.0}}}, "structure": {"cell": {"a": 6.302, "b": 20.183, "c": 7.541, "beta": 113.81}, "sites": [["C", "4e", 0.0417, 0.0617, 0.0871], ["C", "4e", 0.185, 0.5386, 0.5031], ["C", "4e", 0.2269, 0.0233, 0.0905], ["H", "4e", 0.3273, 0.5693, 0.5061], ["H", "4e", 0.4024, 0.0418, 0.1623], ["P", "4e", 0.1135, 0.1988, 0.0764], ["P", "4e", 0.1292, 0.1403, 0.414], ["N", "4e", 0.0853, 0.1255, 0.1786], ["Cl", "4e", 0.1547, 0.5956, 0.0669], ["Cl", "4e", 0.1841, 0.6993, 0.6785], ["Cl", "4e", 0.3517, 0.1733, 0.9621], ["Cl", "4e", 0.375, 0.0697, 0.5576]], "relaxed_in": "r²SCAN+rVV10", "starting_structure": "a measured one from the Crystallography Open Database"}, "ground_state": {"method": "r²SCAN+rVV10", "program": "dft", "energy_above_hull_meV_per_atom": 158, "magnetic_order": "none"}, "notes_on_the_results": {"notes": ["By Löwdin's projections, Cl1's p orbital along the axis of Vzz holds 1.43 electrons, and the two across it 1.93 each on average; Cl3's p orbital along the axis of Vzz holds 1.44 electrons, and the two across it 1.93 each on average; Cl4's p orbital along the axis of Vzz holds 1.43 electrons, and the two across it 1.92 each on average. These counts move charge from anions to cations, so they compare only between sites with like neighbours, and to about 0.03 electron. In our tests such counts followed large changes of a gradient, but not always those of about 10%."]}, "run_times": {"this_property": ["r²SCAN+rVV10 single point with electric field gradients (48 atoms, 60 k-points): 24 s on 16 vCPUs (AMD EPYC).", "r²SCAN+rVV10 single point (48 atoms, 60 k-points): 58 s on 16 vCPUs (Intel Xeon).", "Together these used 22 vCPU-minutes."]}}